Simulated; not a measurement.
{"formula": "Ba3B2Se6", "space_group": "C2/m", "property": "lattice thermal conductivity", "of": {"temperature_K": 300}, "method": {"name": "the phonons' Boltzmann equation with three-phonon, four-phonon and isotope scattering, and wave-like tunnelling between branches, on forces from r²SCAN+rVV10", "program": "The DFT code, phono3py 4.13 and FourPhonon 1.3, with our own scripts for the force constants", "known_error": "In our tests near 300 K, some in PBEsol, crystals that were too anharmonic for this method or had imaginary modes came out at 0.3 to 4 times the measured value."}, "notes": ["The crystal is taken as perfectly ordered, and any mixing of its elements on one kind of site, as in a solid solution, would usually lower the conductivity, and greatly if their masses differ widely.", "An element's sites are numbered in the order in which the structure lists them.", "Wavevectors q are in the reciprocal axes of the conventional cell.", "The remaining notes are on the crystal's structure and ground state.", "The gap in r²SCAN+rVV10 is typically 20 to 30% too narrow, by our tests."], "caution": "Some of these results are doubtful; see the notes after them.", "values": {"conductivity_W_per_m_K": null}, "structure": {"cell": {"a": 7.555, "b": 6.951, "c": 12.631, "beta": 101.15}, "sites": [["Ba", "2a", 0, 0, 0], ["Ba", "4i", 0.165, 0, 0.3529], ["B", "4i", 0.2558, 0, 0.7625], ["Se", "4i", 0.3099, 0, 0.6143], ["Se", "8j", 0.1976, 0.2396, 0.8264]], "relaxed_in": "r²SCAN+rVV10", "starting_structure": "a calculated one from the Alexandria database"}, "ground_state": {"method": "r²SCAN+rVV10", "program": "dft", "energy_above_hull_meV_per_atom": 68, "magnetic_order": "none"}, "notes_on_the_results": {"notes": ["The conductivity isn't settled, since at 300 K the calculated widths of its phonons are on average 8.3% of their frequencies, and we trust this perturbation theory only up to 8%. Without four-phonon scattering, whose calculated rates are unsure once they are so high, the mean width would be 5.3%. The fitted force constants give no imaginary phonon.", "The solution itself came to 0.51 W/(m K), as a mean over directions. That and the figures below may be far off, and count as no values. In our tests, crystals that were too anharmonic mostly came out at 0.4 to 0.9 times their measured conductivities, but CuI at 4 times. The force constants were fitted to the forces in 128 randomly displaced supercells, with Born charges found by perturbation theory with r²SCAN.", "By direction, the solution came to 0.32 W/(m K) along a, 0.66 along b and 0.57 along c, and its principal values are 0.29, 0.58 and 0.66. The lowest lies 9° from the normal to b and c.", "The heat capacity is 1.25 MJ/(m³ K). In displacements as large as classical thermal motion's, the cubic forces are 19% of the harmonic ones. The strongest bonds set that figure, which says little of a loosely held atom. Over all the modes, most of which carry little heat, the phonons' widths are on average 8.3% of their frequencies, and would be 5.3% without four-phonon scattering. Four-phonon collisions make 22% of the scattering of those that carry the heat.", "Half of the heat is carried by phonons below 29 cm⁻¹, and nine tenths below 106, in a spectrum that reaches 763 and whose widest gap runs from 415 to 674. Half is carried by free paths of over 5.4 nm, in modes that hold 1.00% of the heat capacity. Half is carried by phonons that are faster than 1.5 km/s, and half by those that live longer than 3.5 ps. These medians follow whichever modes still carry the heat, so more scattering can raise them. Those figures are of the mean over directions. In the worst one, half of the heat is carried by modes that hold 0.55% of the heat capacity, and the carriers' velocities have a median component that way of 0.84 km/s, and their lifetimes a median of 3.6 ps. In the best, those are 1.0%, 1.4 km/s and 2.1 ps.", "By frequency, in steps of 20 cm⁻¹ from zero, the shares of the heat are 32, 28, 12, 10, 6, 6 and 3%, with 3% above 140. By branch, counted from the lowest at each wavevector, the first 6 carry 15, 21, 22, 7, 6 and 2%, and the other 27 together 28%.", "These are the 8 modes with the largest shares of the heat on this mesh of 810 wavevectors, each with its number of equivalent wavevectors, its frequency, speed and lifetime, and their joint share: branch 1 at q = (0, 0, 1/5), ×2, 9 cm⁻¹, 1.5 km/s, 89 ps, 3.4%; branch 3 at q = (0, 1/9, 1/5), ×4, 26 cm⁻¹, 3.2 km/s, 9.3 ps, 2.8%; branch 2 at q = (0, 0, 1/5), ×2, 9 cm⁻¹, 1.8 km/s, 49 ps, 2.6%; branch 3 at q = (1/9, 1/9, −1/5), ×4, 27 cm⁻¹, 3.1 km/s, 10 ps, 2.6%; branch 2 at q = (0, 1/9, 0), ×2, 10 cm⁻¹, 1.9 km/s, 40 ps, 2.5%; branch 3 at q = (0, 0, 1/5), ×2, 19 cm⁻¹, 3.2 km/s, 14 ps, 2.4%; branch 3 at q = (0, 1/9, 0), ×2, 20 cm⁻¹, 3.6 km/s, 10 ps, 2.2%; branch 3 at q = (1/9, 1/9, 0), ×4, 22 cm⁻¹, 3.1 km/s, 7.4 ps, 2.1%. The modes nearest Γ also stand for the longer waves that the mesh misses, so their shares, and those of the lowest frequencies, depend on the mesh. The four-phonon rates are sampled at random, so the lifetime and share of a mode that is scattered mostly that way can be far off.", "It would be 24% higher without four-phonon scattering, 2% higher with one isotope of each element, and the same by relaxation times. Tunnelling between modes gives 32% of it, or 0.16 W/(m K), which is left out of the shares of the heat above. Our own correction for the longest sound waves, which phono3py's mesh samples poorly, gives 9% of the conductivity. In grains of 100 nm, whose walls scatter every phonon, it is 0.46 W/(m K), or 90% as much. That includes 0.16 W/(m K) of tunnelling, which was calculated again with the walls' scattering added to the modes' widths. Of the heat in those grains, tunnelling aside, half is carried below 36 cm⁻¹ and nine tenths below 113, and the lowest three branches carry 50%. With tunnelling, the conductivity within such a grain is 0.30 W/(m K) along a, 0.61 along b and 0.49 along c. Tunnelling isn't calculated again for the mean values without four-phonon scattering and with one isotope of each element, but is held at 0.16 W/(m K).", "By the fitted force constants, the lowest optical mode at Γ is 34 cm⁻¹, moving the atoms mostly along b, with 56% of its kinetic energy on Se (33% on Se2 and 23% on Se1) and 42% on Ba (42% on Ba2); and the lowest mode of the waves that double the cell, at q = (0, 0, 1/2), is 16 cm⁻¹, moving the atoms mostly along a, with 54% of its kinetic energy on Se (39% on Se2 and 15% on Se1) and 44% on Ba (26% on Ba2 and 18% on Ba1). Under 40 cm⁻¹ the fit can be off by tens of cm⁻¹, and can hide a weak instability. A mode can be low because its atoms are heavy, so these shares needn't show which atom is held most loosely.", "At 300 K its phonons are strongly damped. Heat then also shifts their frequencies, which is left out, and can change the value by a third or more.", "A separate calculation of its harmonic spectrum, by frozen waves, found no imaginary mode at its own wavevectors."]}, "run_times": {"this_property": ["Drawing of randomly displaced supercells: 1 s on 4 vCPUs (AMD EPYC).", "r²SCAN+rVV10 single point, 132 runs: from 7 s (33 atoms, 12 k-points) to 28 s (55 atoms, 8 k-points) on 16 vCPUs (AMD EPYC), summing to 34 min.", "r²SCAN DFPT permittivity and Born charges with their ground state (11 atoms, 48 k-points, further k-points of its own for the field's response): 42 s on 16 vCPUs (AMD EPYC).", "phono3py and FourPhonon, phonon Boltzmann transport with three-phonon scattering and randomly sampled four-phonon processes, after a fit of force constants to given forces (11 atoms, 810 three-phonon q-points): 6.0 min on 16 vCPUs (AMD EPYC).", "Together these used 11 vCPU-hours."]}}